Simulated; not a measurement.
{"formula": "CaAgIn3", "space_group": "P2_1/m", "property": "electric field gradients and quadrupole couplings", "method": {"name": "r²SCAN", "program": "dft", "known_error": "In our tests on 74 crystals, 83 quadrupole couplings of various elements lay typically 10% from the measured ones, and within 25% four times in five, though small ones can be far off."}, "notes": ["The gradients are for atoms at rest. Vzz is the tensor's principal value of largest size. A coupling is the size of eQVzz/h, for the isotope's tabulated quadrupole moment Q (Stone, IAEA, INDC(NDS)-0833, 2021). A site's number counts its element's sites in the structure's order.", "Spin–orbit coupling is left out, which can move the gradients at and beside In. In our tests it moved some heavy elements' by next to nothing, and Bi's in Bi₂Se₃ by over half."], "caution": "Some of these results are doubtful; see the notes after them.", "structure": {"cell": {"a": 7.394, "b": 4.561, "c": 7.65, "beta": 105.34}, "sites": [["Ca", "2e", 0.2023, 0.25, 0.1812], ["Ag", "2e", 0.4679, 0.25, 0.7452], ["In", "2e", 0.0721, 0.25, 0.672], ["In", "2e", 0.6688, 0.25, 0.4801], ["In", "2e", 0.7022, 0.25, 0.0959]], "relaxed_in": "r²SCAN", "starting_structure": "a calculated one from the Alexandria database"}, "values": {"sites": {"Ca": {"Vzz_1e21_V_per_m2": 1.1, "asymmetry": 0.37, "isotope": "43Ca", "quadrupole_coupling_size_MHz": 1.08, "highest_NQR_line_MHz": 0.229}, "Ag": {"Vzz_1e21_V_per_m2": -1.54, "asymmetry": 0.2}, "In1": {"Vzz_1e21_V_per_m2": -6.74, "asymmetry": 0.08, "Vzz_axis": "along its bonds to Ag and In", "isotope": "115In", "quadrupole_coupling_size_MHz": 126, "highest_NQR_line_MHz": 20.9}, "In2": {"Vzz_1e21_V_per_m2": -8.41, "asymmetry": 0.4, "Vzz_axis": "at 42° to its shortest bond (to Ag)", "isotope": "115In", "quadrupole_coupling_size_MHz": 157, "highest_NQR_line_MHz": 25.8}, "In3": {"Vzz_1e21_V_per_m2": -5.81, "asymmetry": 0.68, "Vzz_axis": "along c (towards a neighbouring In)", "isotope": "115In", "quadrupole_coupling_size_MHz": 108, "highest_NQR_line_MHz": 17.4}}}, "ground_state": {"method": "r²SCAN", "program": "dft", "energy_above_hull_meV_per_atom": 52, "magnetic_order": "none"}, "notes_on_the_results": {"notes": ["By Löwdin's projections, In1's p orbital along the axis of Vzz holds 0.76 electrons, and the two across it 0.68 each on average; In2's p orbital along the axis of Vzz holds 0.84 electrons, and the two across it 0.72 each on average; In3's p orbital along the axis of Vzz holds 0.82 electrons, and the two across it 0.75 each on average. These counts move charge from anions to cations, so they compare only between sites with like neighbours, and to about 0.03 electron. In our tests an imbalance of under 0.2 electron followed the gradient poorly.", "At Ca and Ag, a coarser mesh of k-points may change the gradient by up to a quarter, or by 0.04 × 10²¹ V/m² where it is small."]}, "run_times": {"this_property": ["r²SCAN single point with electric field gradients, 2 runs (10 atoms): 23 s (770 k-points) and 33 s (1,584 k-points) on 16 vCPUs.", "r²SCAN single point (10 atoms, 336 k-points): 14 s on 16 vCPUs (AMD EPYC).", "Together these used 19 vCPU-minutes."]}}